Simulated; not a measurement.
{"formula": "Mg2FeSbO6", "space_group": "R3", "property": "phonon spectrum", "method": {"name": "harmonic phonons by finite displacements in r²SCAN+U", "program": "The DFT code for the forces and phonopy 4.13 for the interpolation, with our own scripts for the force constants and sums", "known_error": "In our tests of r²SCAN on magnetic insulators, mostly with a U, the highest optical frequency at Γ, without any longitudinal shift, was typically 1% from the measured one and at worst 35% (17 crystals), and the entropy, which lacks the spins' part, up to 22% too low (4)."}, "notes": ["The force constants are from frozen waves at 8 distinct wavevectors, on a superlattice that is at least 10 Å across.", "Its magnetic state has less symmetry than its space group, as has any distortion that comes with it, which can split modes, and where it makes two kinds of one named point, the softer is listed.", "The LO–TO splitting is from Born charges and ε∞ found by perturbation theory with PBEsol+U, on the crystal as relaxed in PBEsol+U, so the longitudinal modes and the highest frequency are less sure than the rest.", "The optical frequencies at Γ are without the shift of the longitudinal modes.", "The sums over the modes are given whether or not the crystal survives to each temperature, and leave out anharmonicity, thermal expansion and the spins' part.", "An instability between the calculated wavevectors could be missed, as could a weak one to a uniform strain.", "The Debye temperature is that of a Debye spectrum with the same mean frequency, and can lie far from the usual one, which rests on the sound waves.", "The dispersion's lines are in the reciprocal axes of the conventional cell, and run from Γ up to the wave that doubles the primitive cell. A point with * is interpolated, which is least sure for the lowest branches, and can make a real mode imaginary. At ζ = 0 the longitudinal modes have their shift for that direction. The moments make some equivalent directions unlike. Each line is only one of those, and its indices don't say which.", "Wavevectors q are in the reciprocal axes of the conventional cell.", "The values leave out spin–orbit coupling.", "The remaining notes are on the crystal's structure and ground state.", "In our tests on oxides, the gap in r²SCAN with a U missed measured ones by 0.5 eV on average, and was about as often too wide as too narrow.", "r²SCAN+U can choose the wrong magnetic order, or give one to a crystal that really has none."], "structure": {"cell": {"a": 5.149, "c": 13.812}, "sites": [["Mg", "3a", 0, 0, 0], ["Mg", "3a", 0, 0, 0.4956], ["Fe", "3a", 0, 0, 0.2104], ["Sb", "3a", 0, 0, 0.7038], ["O", "9b", 0.0385, 0.3514, 0.7719], ["O", "9b", 0.042, 0.6814, 0.2741]], "relaxed_in": "r²SCAN+U (U = 2.5 eV on Fe)", "starting_structure": "a calculated one from the Alexandria database"}, "values": {"has_imaginary_modes": false, "highest_frequency_cm-1": 734, "optical_frequencies_at_gamma_cm-1": [211, 245, 246, 267, 286, 286, 296, 296, 309, 327, 327, 379, 379, 393, 421, 434, 434, 454, 492, 492, 523, 541, 542, 598, 651, 651, 711], "highest_longitudinal_frequency_at_gamma_cm-1": 727, "frequencies_at_zone_boundary_cm-1": {"q = (0, 0, 3/2)": [127, 127, 177, 177, 184, 209, 270, 293, 294, 323, 324, 324, 354, 354, 380, 380, 392, 423, 438, 438, 472, 472, 516, 537, 568, 569, 634, 634, 711, 734], "q = (0, 1/2, 1)": [133, 141, 170, 182, 192, 228, 250, 271, 285, 287, 305, 313, 344, 351, 371, 374, 410, 426, 436, 470, 476, 493, 505, 534, 569, 602, 611, 646, 705, 711], "q = (1/2, 0, 1/2)": [134, 140, 159, 172, 192, 209, 266, 282, 295, 300, 325, 333, 340, 346, 353, 377, 394, 416, 429, 451, 481, 493, 500, 535, 560, 585, 611, 648, 720, 725]}, "dispersion_cm-1": {"(ζ, 0, 0)": {"ζ = 0": [0, 0, 0, 211, 245, 256, 267, 286, 287, 296, 309, 310, 327, 331, 379, 389, 393, 421, 434, 454, 465, 492, 523, 535, 541, 598, 603, 651, 711, 727], "ζ = 3/4*": [115, 127, 169, 191, 198, 211, 266, 282, 288, 300, 321, 327, 339, 357, 368, 379, 398, 415, 440, 461, 475, 488, 509, 534, 562, 579, 621, 644, 713, 723], "ζ = 3/2": [133, 141, 170, 182, 192, 228, 250, 271, 285, 287, 305, 313, 344, 351, 371, 374, 410, 426, 436, 470, 476, 493, 505, 534, 569, 602, 611, 646, 705, 711]}, "(ζ, ζ, 0)": {"ζ = 0": [0, 0, 0, 211, 245, 256, 267, 286, 287, 296, 309, 310, 327, 331, 379, 389, 393, 421, 434, 454, 465, 492, 523, 535, 541, 598, 603, 651, 711, 727], "ζ = 1/3*": [140, 151, 158, 175, 190, 203, 255, 274, 284, 302, 313, 334, 344, 359, 365, 377, 397, 416, 427, 457, 485, 491, 497, 531, 573, 595, 610, 648, 714, 717], "ζ = 1/2": [133, 141, 170, 182, 192, 228, 250, 271, 285, 287, 305, 313, 344, 351, 371, 374, 410, 426, 436, 470, 476, 493, 505, 534, 569, 602, 611, 646, 705, 711]}, "(0, 0, ζ)": {"ζ = 0": [0, 0, 0, 216, 245, 246, 284, 286, 286, 296, 296, 327, 327, 375, 379, 379, 402, 423, 434, 434, 492, 492, 492, 533, 541, 542, 651, 651, 708, 719], "ζ = 3/4*": [80, 80, 132, 207, 210, 218, 271, 286, 289, 315, 318, 332, 342, 353, 382, 382, 395, 427, 433, 438, 482, 486, 504, 536, 547, 558, 640, 648, 709, 727], "ζ = 3/2": [127, 127, 177, 177, 184, 209, 270, 293, 294, 323, 324, 324, 354, 354, 380, 380, 392, 423, 438, 438, 472, 472, 516, 537, 568, 569, 634, 634, 711, 734]}}, "density_of_states": {"bin_width_cm-1": 40, "percent_of_modes": [0, 1, 2, 5, 8, 4, 6, 12, 9, 9, 7, 6, 8, 4, 6, 4, 3, 5, 2]}, "mean_frequency_cm-1": 392, "mean_frequency_by_element_cm-1": {"Mg": 334, "Fe": 247, "Sb": 242, "O": 461}, "debye_temperature_of_the_mean_frequency_K": 752, "widest_gap_cm-1": 53, "branch_groups": [{"branches": 28, "range_cm-1": [0, 652], "kinetic_energy_percent": {"O": 58, "Mg": 21, "Fe": 11, "Sb": 10}}, {"branches": 2, "range_cm-1": [705, 734], "kinetic_energy_percent": {"O": 92}}], "zero_point_energy_meV_per_atom": 72.9, "vibrational_free_energy_meV_per_atom": {"50 K": 73, "100 K": 72, "200 K": 66, "298 K": 54, "600 K": -19, "1000 K": -172}, "vibrational_entropy_J_per_K_mol_atoms": {"50 K": 0.4, "100 K": 2.5, "200 K": 9.0, "298 K": 15.5, "600 K": 30.2, "1000 K": 42.3}, "isochoric_heat_capacity_J_per_K_mol_atoms": {"50 K": 1.2, "100 K": 5.5, "200 K": 13.8, "298 K": 18.4, "600 K": 22.9, "1000 K": 24.2}, "isochoric_specific_heat_at_298_K_J_per_g_K": 0.57, "mean_on_site_force_constant_N_per_m": {"Mg": 176, "Fe": 239, "Sb": 586, "O": 222}, "rms_displacement_along_one_axis_at_298_K_Å": {"Mg": 0.07, "Fe": 0.062, "Sb": 0.051, "O": 0.069}, "rms_displacement_along_one_axis_at_0_K_Å": {"Mg": 0.049, "Fe": 0.038, "Sb": 0.028, "O": 0.052}, "rms_displacement_by_axis_at_298_K_Å": {"Mg": {"c": 0.073, "perpendicular to c": 0.068}, "Fe": {"c": 0.063, "perpendicular to c": 0.061}, "Sb": {"c": 0.052, "perpendicular to c": 0.05}, "O": {"c": 0.072, "perpendicular to c": 0.067}}}, "ground_state": {"method": "r²SCAN+U", "program": "dft", "energy_above_hull_meV_per_atom": 16, "magnetic_order": "antiferromagnetic"}, "notes_on_the_results": {"notes": ["The zone's boundary is listed only where a wave doubles the cell. The softest mode there has 56% of its kinetic energy on Sb, 25% on O and 13% on Mg, and moves the atoms mostly perpendicular to c.", "The forces are those of its calculated antiferromagnetic order at 0 K."]}, "run_times": {"this_property": ["r²SCAN+U single point, 280 runs (spin-polarised): from 20 s (20 atoms, 96 k-points) to 3.7 min (40 atoms, 48 k-points) on 16 vCPUs, summing to 4.8 h.", "PBEsol+U single point (20 atoms, 54 k-points, spin-polarised): 28 s on 4 vCPUs (Intel Xeon).", "PBEsol+U single point (20 atoms, 192 k-points, spin-polarised): 67 s on 16 vCPUs (Intel Xeon).", "PBEsol+U relaxation (20 atoms, 54 k-points, spin-polarised, 6 steps): 2.2 min on 16 vCPUs (Intel Xeon).", "PBEsol+U single point with band energies, 2 runs (20 atoms, 192 k-points, spin-polarised): 71 s (bands at 29 k-points) and 2.5 min (bands at 133 k-points) on 16 vCPUs.", "PBEsol+U DFPT permittivity and Born charges with their ground state (20 atoms, 72 k-points, 288-point k-mesh for the field's response in a reduced basis, spin-polarised): 7.8 min on 16 vCPUs (AMD EPYC).", "phonopy, phonon spectrum and thermal properties from given force constants (10 atoms): 7 s on 4 vCPUs (AMD EPYC).", "phonopy, phonon density of states from given force constants (10 atoms): 4 s on 4 vCPUs (AMD EPYC).", "phonopy, phonon dispersion from given force constants (10 atoms): 2 s on 4 vCPUs (AMD EPYC).", "Together these used 81 vCPU-hours."]}}